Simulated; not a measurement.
{"formula": "Sc3Pt4Al7", "space_group": "C2/m", "property": "Bader charges", "method": {"name": "r²SCAN, with Bader's analysis of the density", "program": "our DFT code", "known_error": "In our tests on over 100 crystals, our DFT code's and VASP's mean charges of an element differed by 0.01 e in the median, and by about 0.3 e at most, in perchlorates, where our DFT code's match a calculation with all the electrons."}, "notes": ["Sites are numbered by element in the order of the structure's list, and are given only where an element's atoms differ by 0.05 e or more.", "A Bader charge is not an oxidation state: in a salt it's usually smaller, and in an alloy it also counts how the atoms share the space.", "Our own script averages the atoms' charges, and gives any maximum of the density on a bond between two like atoms of a non-metal or metalloid to those atoms.", "Electrons between the atoms, as in an electride, count as an atom's unless the density has a maximum there.", "The values leave out spin–orbit coupling."], "structure": {"cell": {"a": 15.106, "b": 4.187, "c": 9.248, "beta": 125.61}, "sites": [["Sc", "2a", 0, 0, 0], ["Sc", "4i", 0.3037, 0, 0.2995], ["Pt", "4i", 0.113, 0, 0.8372], ["Pt", "4i", 0.337, 0, 0.7228], ["Al", "2c", 0, 0, 0.5], ["Al", "4i", 0.1534, 0, 0.4191], ["Al", "4i", 0.3162, 0, 0.9733], ["Al", "4i", 0.494, 0, 0.6991]], "relaxed_in": "r²SCAN", "starting_structure": "a calculated one from the Alexandria database"}, "values": {"mean_charges_e": {"Sc": 1.63, "Pt": -3.77, "Al": 1.46}, "charges_of_unlike_sites_e": {"Sc1": 1.72, "Sc2": 1.58, "Pt1": -3.93, "Pt2": -3.62, "Al1": 0.8, "Al2": 1.43, "Al3": 1.87, "Al4": 1.4}, "mean_basin_volumes_Å3": {"Sc": 11.4, "Pt": 34.8, "Al": 9.2}}, "ground_state": {"method": "r²SCAN", "program": "our DFT code", "energy_above_hull_meV_per_atom": 56, "magnetic_order": "none"}, "run_times": {"this_property": ["Our DFT code, r²SCAN single point with Bader charges (14 atoms, 400 k-points): 23 s on 16 vCPUs (AMD EPYC)."]}}